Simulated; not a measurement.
{"material": "Cu(111) on TiSi(001) (FeB structure)", "family": "metal films on ceramics with which they would react", "design": {"metal": "Cu(111)", "substrate": "TiSi(001)"}, "interface": "Cu(111) on TiSi(001) (FeB structure)", "metal_structure": "fcc", "model": "A clean film on a clean face, at 0 K. It is strained to a common cell with at least six of its atoms to a layer, and never to a smaller one or a multiple of that, even where the two lattices match, so it usually meets the face at many different sites. The work of adhesion is the work to part them, or twice the metal's surface energy if that is less. The contact angle follows from it by the Young–Dupré equation.", "method": "r²SCAN+rVV10 with PAW at 450 eV, in the DFT code. The learned potential PET-MAD searched for the face's reconstruction and the film's placing, and DFT relaxed the lowest that it found, with the ceramic's lower half held and the film's outer layers rigid. There is no dipole correction. Each material's crystal and surface energy, and an insulator's band edges, were calculated once beforehand, and aren't among this design's timed runs.", "check_against_measurements": {"summary": "This method failed its check. On 45 pairs that would react, changes in the work of adhesion were 1.3 J/m² from those of liquid drops, mostly read at second hand, where 0.45 was allowed and predicting none gives 0.94. Under half of the large changes had the right sign. The drops' works were divided by 0.78, for temperature. A real drop lies on the products of its reaction, while this film lies on the unreacted crystal. The angle was not scored, and the height and any barrier are unchecked.", "properties": {}}, "work_of_adhesion_J_per_m2": 2.96, "work_to_part_J_per_m2": 2.96, "work_to_part_before_sides_relax_J_per_m2": 3.78, "work_to_part_by_PET_MAD_J_per_m2": 2.48, "given_back_as_sides_relax_J_per_m2": {"film": 0.68, "ceramic": 0.15}, "contact_angle_degrees": 54, "metal_surface_energy_J_per_m2": 1.85, "ceramic_surface_energy_mean_of_both_faces_J_per_m2": 2.23, "first_layer_above_highest_ceramic_atom_angstrom": 1.81, "first_layer_to_nearest_ceramic_atom": {"Cu–Ti": {"least_angstrom": 2.44, "mean_angstrom": 2.86, "film_atoms": 9, "film_atoms_near_the_least": 3, "near_means_within_angstrom": 0.35}, "Cu–Si": {"least_angstrom": 2.27, "mean_angstrom": 2.72, "film_atoms": 9, "film_atoms_near_the_least": 5, "near_means_within_angstrom": 0.35}}, "in_the_top_angstrom_of_a_cell_of_the_bare_face": "2 Si and 1 Ti", "area_angstrom2": 47.1, "film_principal_strains": [-0.0078, -0.0396], "angle_as_laid_between_film_shortest_in_plane_bond_and_face_shortest_repeat_degrees": 0.0, "k_mesh": [4, 4, 1], "crystals": ["TiSi is indexed in Pnma, with a = 6.490 Å, b = 3.627 Å, c = 4.982 Å, as DFT relaxed it. It started from the Materials Project's entry mp-7092, which PET-MAD relaxed first."], "structure_relaxed_by_PET_MAD": {"cell_angstrom": [[0.0, -7.255, 0.0], [6.49, -3.627, 0.0], [0.0, 0.0, 27.933]], "elements": ["Ti", "Ti", "Si", "Si", "Si", "Si", "Ti", "Ti", "Ti", "Ti", "Si", "Si", "Si", "Si", "Ti", "Ti", "Ti", "Ti", "Si", "Si", "Si", "Si", "Ti", "Ti", "Ti", "Ti", "Si", "Si", "Si", "Si", "Ti", "Ti", "Cu", "Cu", "Cu", "Cu", "Cu", "Cu", "Cu", "Cu", "Cu", "Cu", "Cu", "Cu", "Cu", "Cu", "Cu", "Cu", "Cu", "Cu", "Cu", "Cu", "Cu", "Cu", "Cu", "Cu", "Cu", "Cu", "Cu", "Cu", "Cu", "Cu", "Cu", "Cu", "Cu", "Cu", "Cu", "Cu"], "positions_angstrom": [[1.358, -6.347, 5.613], [1.358, -2.719, 5.613], [3.041, -4.533, 5.5], [3.041, -8.161, 5.5], [6.218, -4.533, 6.439], [6.218, -8.161, 6.439], [4.352, -6.347, 6.701], [4.352, -2.72, 6.701], [2.085, -4.534, 7.97], [2.085, -8.161, 7.97], [0.266, -6.348, 8.013], [0.266, -2.72, 8.013], [3.531, -6.348, 9.078], [3.531, -2.72, 9.078], [5.349, -4.534, 9.159], [5.349, -8.162, 9.159], [1.155, -6.339, 10.444], [1.156, -2.731, 10.443], [2.973, -4.534, 10.517], [2.954, -8.161, 10.566], [6.24, -4.535, 11.563], [6.204, -8.161, 11.569], [4.4, -6.338, 11.685], [4.4, -2.731, 11.684], [2.123, -4.535, 12.909], [2.118, -8.161, 13.082], [0.316, -6.334, 13.03], [0.318, -2.735, 13.032], [3.497, -6.268, 14.145], [3.497, -2.799, 14.142], [5.362, -4.535, 14.021], [5.225, -8.162, 14.041], [7.282, -11.789, 16.134], [5.19, -10.491, 16.215], [9.478, -12.959, 16.256], [7.429, -9.459, 15.266], [5.59, -8.163, 16.449], [9.472, -10.612, 16.26], [7.428, -14.12, 15.268], [5.192, -13.09, 16.215], [9.563, -15.415, 15.774], [8.027, -13.018, 18.245], [5.862, -11.789, 18.253], [10.15, -14.235, 18.258], [8.028, -10.561, 18.251], [5.898, -9.402, 18.401], [10.234, -11.788, 18.299], [7.948, -15.42, 17.631], [5.899, -14.176, 18.4], [10.151, -16.595, 18.261], [8.79, -14.203, 20.377], [6.626, -12.994, 20.377], [4.463, -11.785, 20.377], [8.79, -11.785, 20.377], [6.626, -10.576, 20.377], [4.463, -9.367, 20.377], [8.79, -9.367, 20.377], [6.626, -8.158, 20.377], [4.463, -6.949, 20.377], [7.348, -11.785, 22.432], [5.184, -10.576, 22.432], [9.511, -12.994, 22.432], [7.348, -9.367, 22.432], [5.184, -8.158, 22.432], [9.511, -10.576, 22.432], [7.348, -14.203, 22.432], [5.184, -12.994, 22.432], [9.511, -15.413, 22.432]]}, "structure_relaxed_by_DFT": {"cell_angstrom": [[0.0, -7.255, 0.0], [6.49, -3.627, 0.0], [0.0, 0.0, 27.933]], "elements": ["Ti", "Ti", "Si", "Si", "Si", "Si", "Ti", "Ti", "Ti", "Ti", "Si", "Si", "Si", "Si", "Ti", "Ti", "Ti", "Ti", "Si", "Si", "Si", "Si", "Ti", "Ti", "Ti", "Ti", "Si", "Si", "Si", "Si", "Ti", "Ti", "Cu", "Cu", "Cu", "Cu", "Cu", "Cu", "Cu", "Cu", "Cu", "Cu", "Cu", "Cu", "Cu", "Cu", "Cu", "Cu", "Cu", "Cu", "Cu", "Cu", "Cu", "Cu", "Cu", "Cu", "Cu", "Cu", "Cu", "Cu", "Cu", "Cu", "Cu", "Cu", "Cu", "Cu", "Cu", "Cu"], "positions_angstrom": [[1.358, -6.347, 5.613], [1.358, -2.719, 5.613], [3.041, -4.533, 5.5], [3.041, -8.161, 5.5], [6.218, -4.533, 6.439], [6.218, -8.161, 6.439], [4.352, -6.347, 6.701], [4.352, -2.72, 6.701], [2.085, -4.534, 7.97], [2.085, -8.161, 7.97], [0.266, -6.348, 8.013], [0.266, -2.72, 8.013], [3.531, -6.348, 9.078], [3.531, -2.72, 9.078], [5.349, -4.534, 9.159], [5.349, -8.162, 9.159], [1.15, -6.34, 10.448], [1.149, -2.728, 10.448], [2.975, -4.534, 10.523], [2.956, -8.161, 10.571], [6.225, -4.533, 11.558], [6.193, -8.162, 11.553], [4.38, -6.337, 11.696], [4.38, -2.73, 11.697], [2.106, -4.534, 12.887], [2.096, -8.161, 13.029], [0.27, -6.327, 13.009], [0.27, -2.742, 13.006], [3.455, -6.266, 14.154], [3.455, -2.801, 14.158], [5.335, -4.535, 14.026], [5.19, -8.162, 14.042], [7.265, -11.788, 16.16], [5.18, -10.47, 16.208], [9.464, -12.963, 16.259], [7.464, -9.496, 15.189], [5.725, -8.16, 16.422], [9.472, -10.626, 16.253], [7.464, -14.081, 15.183], [5.182, -13.107, 16.212], [9.561, -15.42, 15.79], [8.024, -13.01, 18.257], [5.851, -11.783, 18.256], [10.144, -14.233, 18.259], [8.025, -10.551, 18.25], [5.89, -9.396, 18.391], [10.251, -11.784, 18.268], [7.954, -15.408, 17.655], [5.89, -14.171, 18.391], [10.144, -16.59, 18.254], [8.792, -14.202, 20.356], [6.628, -12.993, 20.356], [4.465, -11.784, 20.356], [8.792, -11.784, 20.356], [6.628, -10.574, 20.356], [4.465, -9.365, 20.356], [8.792, -9.365, 20.356], [6.628, -8.156, 20.356], [4.465, -6.947, 20.356], [7.349, -11.784, 22.412], [5.186, -10.574, 22.412], [9.513, -12.993, 22.412], [7.349, -9.365, 22.412], [5.186, -8.156, 22.412], [9.513, -10.574, 22.412], [7.349, -14.202, 22.412], [5.186, -12.993, 22.412], [9.513, -15.411, 22.412]]}, "notes_on_the_results": {"warnings": ["By PET-MAD's energies of known phases, these two would react, by 0.05 eV an atom. This is their contact before any new phase has grown."]}, "run_times": ["search of a film's placings with PET-MAD (68 atoms): 48 s on 16 vCPUs (Intel Xeon).", "r²SCAN+rVV10 relaxation of a slab, 5 runs (32 to 68 atoms): 41 to 536 s each on 16 vCPUs (AMD EPYC, Intel Xeon)."]}